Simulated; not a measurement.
{"formula": "MgIr", "space_group": "C2/m", "property": "plasma frequency and Fermi velocity", "method": {"name": "r²SCAN", "program": "The DFT code and BoltzTraP2 26.3.1", "known_error": "In our tests on 28 metals, its plasma frequencies missed the measured ones by 13% in the median and were mostly too high, most of all in the magnets Fe and FeSn, at 1.7 and 2.6 times the measured."}, "notes": ["BoltzTraP2 interpolated the bands from 914 irreducible k-points. The sums over the Fermi surface are at 300 K, without spin–orbit coupling. The plasma frequency is Drude's, unscreened. All electrons are taken to have one mean free path λ, which isn't calculated. Correlations that make electrons heavier are left out."], "caution": "The crystal's structure or ground state is in some doubt; see the notes after the results.", "values": {"plasma_frequency_eV": 4.04, "rms_fermi_velocity_1e5_m_per_s": 5.83, "resistivity_times_mean_free_path_1e-16_ohm_m2": 19.1, "lowest_plasma_frequency_eV": 3.2, "highest_plasma_frequency_eV": 5.01, "resistivity_times_mean_free_path_along_best_axis_1e-16_ohm_m2": 13.8, "resistivity_times_mean_free_path_along_worst_axis_1e-16_ohm_m2": 27.1}, "structure": {"cell": {"a": 9.943, "b": 2.849, "c": 4.683, "beta": 112.2}, "sites": [["Mg", "4i", 0.1077, 0, 0.3008], ["Ir", "4i", 0.3574, 0, 0.1894]], "relaxed_in": "r²SCAN", "starting_structure": "a calculated one from the Alexandria database"}, "ground_state": {"method": "r²SCAN", "program": "dft", "energy_above_hull_meV_per_atom": 7, "magnetic_order": "none"}, "notes_on_the_results": {"notes": ["The plasma frequency is 5.01 eV along b, 3.68 at 16° from [10−1] and 3.20 at 26° from [101], with a root mean square of 4.04. On their own k-mesh, these sums have 0.28 states per eV and atom at the Fermi level.", "The resistivity times λ is 13.8 × 10⁻¹⁶ Ω m² along b, 21.0 at 5° from [10−1] and 27.1 at 26° from the normal to the ab plane, with a harmonic mean of 19.1.", "The remaining notes are on the crystal's structure and ground state.", "The crystal lies 7 meV per atom above another structure of this formula, one from the Materials Project in space group Cmce."]}, "run_times": {"this_property": ["r²SCAN single point with band energies, 2 runs (4 atoms, 784 k-points): 13 s (bands at 352 k-points) and 15 s (bands at 320 k-points) on 4 vCPUs (AMD EPYC).", "r²SCAN single point with band energies (4 atoms, 784 k-points, bands at 914 k-points): 8 s on 16 vCPUs (AMD EPYC).", "BoltzTraP2, band interpolation and Boltzmann transport, 2 runs (4 atoms, 4 bands): 9 s (352 irreducible k-points) and 10 s (914 irreducible k-points) on 4 vCPUs (Intel Xeon).", "Together these used 5.3 vCPU-minutes."]}}